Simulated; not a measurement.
{"formula": "Ca3Ga3TaSi2O14", "space_group": "P321", "property": "the electronic and static permittivities, Born charges and optical vibrations at Γ", "method": {"name": "the dielectric response, starting from the crystal as relaxed in PBE+D3", "program": "our DFT code", "run_in": "PBE+D3", "as_run": ["Our DFT code calculated the response to a field and the vibrations at Γ by perturbation theory in PBE+D3, for the relaxed crystal."], "by_quantity": ["birefringence: PBE+D3, of the electrons alone, at long wavelengths; in size", "refractive index: PBE+D3, of the electrons alone, at long wavelengths"], "in_general": "Perturbation theory gives the electronic permittivity and, except in most magnets, the Born charges. Where it can't take the ground state's functional, another stands in. Harmonic vibrations give the ions' part. Against measurements, r²SCAN's electronic permittivity was typically 5% off (HSE06's 2%), at worst 31% high or 66% low, and the top frequency 3%. Across 120 crystals, r²SCAN's static permittivity was typically 4% off below 20, and 21% above. Our DFT code gives the electrons' response and force constants. A repeat uses VASP. Our own scripts take slopes where runs give only forces or Berry phases, impose symmetry and sum rules, find the modes, and apply Gonze and Lee's formulas."}, "notes": ["Our DFT code calculated the response to a field and the vibrations at Γ by perturbation theory in PBE+D3, for the relaxed crystal."], "structure": {"cell": {"a": 8.129, "c": 4.996}, "sites": [["Ca", "3e", 0.4236, 0, 0], ["Ga", "3f", 0.7452, 0, 0.5], ["Ta", "1a", 0, 0, 0], ["Si", "2d", "1/3", "2/3", 0.5515], ["O", "2d", "1/3", "2/3", 0.2299], ["O", "6g", 0.0829, 0.2257, 0.2358], ["O", "6g", 0.1543, 0.6774, 0.6934]], "relaxed_in": "PBE+D3", "starting_structure": "a measured one from the Crystallography Open Database"}, "values": {"electronic_permittivity": 3.51, "static_permittivity": 28.7, "refractive_index": 1.873, "birefringence": 0.082, "lowest_optical_vibration_at_Γ_in_cm⁻¹": 42, "highest_vibration_at_Γ_without_the_longitudinal_shift_in_cm⁻¹": 969, "highest_vibration_at_Γ_with_the_longitudinal_shift_in_cm⁻¹": 1008}, "notes_on_the_results": {"notes": ["Electronic permittivity ε∞, with the ions held: 3.41 in the plane of a and b and 3.71 along c, with a mean of 3.51. Well below the gap and above the vibrations, the mean gives a refractive index of 1.873, and the birefringence is 0.082, with the higher index for a field along c.", "Born charges in e, as means over directions, with their range over an element's sites: Ca +2.52, Ga +3.00, Ta +5.71, Si +3.07, O −2.18 to −1.80.", "Static permittivity, with the ions free and the cell held: 23.4 in the plane of a and b and 39.5 along c, with a mean of 28.7. Of the 25.2 that the ions add to the mean, 8.81 comes from the vibration at 65 cm⁻¹ (kinetic energy 75% Ca and 17% O) and 8.73 from that at 42 cm⁻¹ (77% O and 18% Ca). The polar vibrations' mean frequency, weighted by what each adds and taken over inverse squares, is 59 cm⁻¹.", "Optical vibrations at Γ, without the longitudinal shift, run from 42 to 969 cm⁻¹, and number 66. The lowest one's kinetic energy is 77% O and 18% Ca, and the highest one's 57% O and 43% Si. With the field that a long polar wave brings, the highest frequency in any direction is 1008 cm⁻¹."]}, "run_times": {"this_calculation": ["Our DFT code, PBE+D3 DFPT Γ-point phonons, permittivity and Born charges with their ground state (23 atoms, 36 k-points, 6×6×6 k-mesh for the field's response in a reduced basis): 5.4 min on 16 vCPUs (AMD EPYC)."]}}